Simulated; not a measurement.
{"formula": "LaSc2Au4Al", "space_group": "R-3m", "property": "orbital make-up of the electronic states", "method": {"name": "r²SCAN, with Löwdin's projections of the states", "program": "our DFT code", "known_error": "In our tests on 61 crystals, our DFT code and VASP agreed within 0.05 eV on a centre and 1 point on a share nine times in ten, but another choice of orbitals often changes a share by 10 to 60% of itself, and typically moves a centre by 0.1 eV, or by 0.3 for an early metal's d and 0.7 for a metal's p."}, "notes": ["Our DFT code projects the states on free atoms' orbitals, made orthogonal by Löwdin's method, and our own script averages over energy, so counts and shares are approximate.", "A shell's centre is the mean energy of the middle 80% of its filled states, over all its element's atoms, and its marks are the means around their 10% and 90% points. Its count includes its share of the bonds, so a formally empty shell has one too.", "Energies are from the Fermi level, and states are counted down to −12 eV, or −17 for La 5d, Sc 3d and Al 3p. A shell may have gaps between its marks, so its centre is a mean and needn't be a level. Weight in a distant band can pull a mark far out, and the centre too.", "Densities of states are of both spins, and are converged to about 5%, except beside narrow peaks and in dips. Those at the Fermi level are averaged over about 0.1 eV, so beside a steep edge they take in its tail.", "The rest of the states lies in shells that aren't named, such as most elements' outer s, or in no orbital, as between the atoms. Most metals' empty p shells aren't projected on, so their neighbours' counts and shares take in part of that weight.", "The d shells of La and Sc are wide enough to take in part of the neighbours' states, so their weight in the filled states and at the Fermi level can be too high.", "The f shell of La is empty in the free atom, so its count is mixed in from other states, and its weight in the filled states and at the Fermi level depends much on the projection.", "These states are calculated without spin–orbit coupling, which would split Au 5d."], "structure": {"cell": {"a": 4.639, "c": 27.278}, "sites": [["La", "3a", 0, 0, 0], ["Sc", "6c", 0, 0, 0.2337], ["Au", "6c", 0, 0, 0.1258], ["Au", "6c", 0, 0, 0.4014], ["Al", "3b", 0, 0, 0.5]], "relaxed_in": "r²SCAN", "starting_structure": "a calculated one from the Alexandria database"}, "values": {"filled_shells": {"La 5d": {"electrons_per_atom": 2.1, "centre_eV": -2.23, "lower_mark_eV": -5.8, "upper_mark_eV": -0.4}, "La 4f": {"electrons_per_atom": 0.2, "centre_eV": -2.07, "lower_mark_eV": -5.5, "upper_mark_eV": -0.2}, "Sc 3d": {"electrons_per_atom": 1.9, "centre_eV": -2.58, "lower_mark_eV": -6.3, "upper_mark_eV": -0.3}, "Au 5d": {"electrons_per_atom": 9.6, "centre_eV": -5.31, "lower_mark_eV": -6.3, "upper_mark_eV": -4.1}, "Al 3p": {"electrons_per_atom": 2.7, "centre_eV": -3.6, "lower_mark_eV": -7.0, "upper_mark_eV": -0.5}}, "states_at_the_fermi_level_per_eV_per_atom": 0.49, "mean_states_per_eV_per_atom_in_ranges_from_the_fermi_level": {"−1.5 to 0 eV": 0.48, "−0.3 to 0 eV": 0.42, "0 to 0.3 eV": 0.71, "0 to 1.5 eV": 0.71}, "shares_at_the_fermi_level_percent": {"La 5d": 29, "Sc 3d": 26, "Au 5d": 8, "Al 3p": 7, "La 4f": 2, "the rest": 28}, "states_at_the_fermi_level_per_eV_per_atom_of_its_element": {"La 5d": 1.13, "La 4f": 0.083, "Sc 3d": 0.51, "Au 5d": 0.075, "Al 3p": 0.28}}, "ground_state": {"method": "r²SCAN", "program": "our DFT code", "energy_above_hull_meV_per_atom": 83, "magnetic_order": "none"}, "notes_on_the_results": {"notes": ["Within 1.5 eV of the Fermi level the density of states, per eV and atom and averaged over about 0.1 eV, is highest (1.24) at the upper end of that range. Within 1.5 eV of the Fermi level it is lowest (0.23) at the lower end of that range."]}, "run_times": {"this_property": ["Our DFT code, r²SCAN single point with density of states (8 atoms, 9×9×9 k-mesh, 17×17×17 k-mesh for the density of states): 47 s on 16 vCPUs (Intel Xeon)."]}}